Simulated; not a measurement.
{"formula": "CdP2", "space_group": "Pna2_1", "property": "band gap under pressure", "method": {"name": "r²SCAN, from cells of slightly less and more volume with the shape and atoms relaxed, at 0 K", "program": "dft", "known_error": "In our tests of r²SCAN on nine mostly stiff crystals without moments, the gap's dE/d ln V was on average 1.0 eV from the measured one and its dE/dP 7 meV per GPa, though a soft crystal's error per GPa can be many times that."}, "notes": ["The remaining notes are on the crystal's structure and ground state.", "The gap in r²SCAN is typically 20 to 30% too narrow, by our tests."], "caution": "Some of these results are doubtful; see the notes after them.", "values": {"gap_slope_with_pressure_meV_per_GPa": 1.9, "gap_slope_with_log_volume_eV": -0.12, "least_direct_gap_slope_with_log_volume_eV": -1.73, "hydrostatic_bulk_modulus_GPa": 61.9}, "structure": {"cell": {"a": 9.932, "b": 5.434, "c": 5.202}, "sites": [["Cd", "4a", 0.1521, 0.101, 0], ["P", "4a", 0.0065, 0.7259, 0.1488], ["P", "4a", 0.1201, 0.441, 0.3456]], "relaxed_in": "r²SCAN", "starting_structure": "a measured one from the Crystallography Open Database"}, "ground_state": {"method": "r²SCAN", "program": "dft", "energy_above_hull_meV_per_atom": 0, "band_gap_eV": 1.63, "magnetic_order": "none"}, "notes_on_the_results": {"notes": ["With 2% less and more volume (steps of 0.02 in ln V), and the shape and atoms relaxed, the pressure changes by +1.29 and −1.18 GPa, which is a bulk modulus of 61.9 GPa. Each 1% of volume changes a by 0.27%, b by 0.35% and c by 0.39%.", "The r²SCAN gap changes by +1 meV when squeezed and by −4 meV when stretched, so dE/d ln V is −0.12 eV and dE/dP is 1.9 meV per GPa. The two sides differ, so that slope is rough.", "The least direct gap changes by +33 meV when squeezed and by −36 meV when stretched, so its dE/d ln V is −1.73 eV and its dE/dP is 28.0 meV per GPa.", "A slope of under 1 eV in the volume is within the method's error, so even its sign is unsure."]}, "run_times": {"this_property": ["r²SCAN relaxation in a fixed cell, 6 runs (12 atoms, 144 k-points): from 8 s (1 step) to 38 s (4 steps) on 16 vCPUs, summing to 2.4 min.", "r²SCAN single point with band energies, 3 runs (12 atoms, 36 k-points, bands at 27 k-points): 24 to 26 s each on 4 vCPUs (AMD EPYC), summing to 75 s.", "Together these used 44 vCPU-minutes."]}}